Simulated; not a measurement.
{"material": "amorphous Zr₇₈Ni₂₂", "nominal_atomic_percent": {"Ni": 22.0, "Zr": 78.0}, "how_its_cells_were_made": "The learned potential PET-MAD-S 1.6 cooled 6 melts of about 100 atoms (starting temperature 1800 to 2100 K) at 14 to 16 K/ps, with its pressure corrected to DFT's, to 45% of their starting temperature, and then to 300 K in a few ps. VASP, in r²SCAN at one k-point, without spin, then relaxed each glass's atoms and volume at 0 K. So fast a quench leaves more disorder than a real glass has, and the composition may really crystallise or unmix.", "cell": "Number 6 of 6. One cell's values scatter about the glass's.", "atoms_in_the_cell": {"Ni": 22, "Zr": 78}, "structure": {"method": "A learned potential's quench, relaxed in r²SCAN by VASP.", "cubic_cell_side_angstrom": 12.666, "positions_angstrom": {"Ni": [[4.72, 3.56, 5.83], [4.88, 3.63, 9.98], [3.35, 10.56, 10.06], [7.69, 0.67, 4.47], [7.64, 9.03, 7.82], [0.17, 9.21, 3.83], [3.28, 4.34, 1.59], [1.69, 7.32, 4.08], [8.43, 10.66, 1.05], [11.36, 2.43, 6.79], [3.69, 5.78, 10.21], [5.25, 1.46, 4.0], [10.83, 10.07, 8.6], [0.26, 2.29, 4.58], [10.09, 9.04, 4.19], [3.11, 7.21, 6.22], [7.2, 2.45, 0.75], [7.81, 0.75, 8.92], [6.39, 11.28, 7.76], [9.5, 0.52, 10.87], [3.49, 12.66, 5.39], [9.09, 3.9, 7.1]], "Zr": [[5.79, 11.17, 4.84], [1.77, 6.67, 11.61], [6.01, 6.79, 2.22], [4.36, 8.21, 12.12], [4.28, 8.52, 4.13], [11.11, 5.44, 7.68], [3.51, 5.29, 4.31], [0.75, 10.52, 8.31], [5.35, 0.41, 9.66], [12.32, 1.9, 11.6], [4.07, 5.35, 7.63], [1.29, 5.48, 8.83], [11.74, 10.71, 5.54], [11.62, 10.48, 2.0], [1.03, 0.37, 6.43], [12.23, 7.96, 9.75], [0.65, 7.75, 6.73], [1.06, 12.25, 0.43], [11.91, 2.1, 2.08], [11.64, 6.91, 4.39], [5.87, 6.21, 5.31], [8.66, 11.09, 9.49], [0.87, 4.65, 3.21], [4.91, 5.04, 12.38], [1.13, 4.33, 6.15], [8.88, 11.26, 3.42], [7.15, 2.63, 10.98], [2.19, 10.17, 5.33], [7.18, 3.42, 5.1], [9.79, 3.14, 12.47], [4.68, 1.71, 12.36], [11.73, 4.73, 10.6], [10.4, 6.84, 12.16], [6.65, 3.49, 8.1], [9.19, 8.19, 1.91], [7.4, 8.31, 12.13], [8.61, 5.93, 4.07], [5.95, 9.95, 1.83], [10.2, 9.78, 11.9], [9.89, 0.16, 0.68], [8.61, 5.07, 10.07], [0.43, 2.48, 8.66], [2.34, 2.06, 1.53], [6.03, 6.68, 9.72], [12.59, 7.6, 1.44], [4.05, 11.37, 12.36], [10.24, 8.39, 6.75], [3.67, 11.56, 7.71], [5.24, 8.72, 7.09], [11.77, 11.87, 10.68], [7.89, 5.34, 0.55], [5.82, 9.91, 9.97], [2.2, 9.73, 2.02], [5.59, 3.57, 2.47], [10.63, 5.14, 2.07], [1.27, 9.69, 11.68], [7.98, 6.3, 7.16], [2.78, 8.23, 9.14], [8.72, 1.41, 6.66], [11.02, 0.0, 7.93], [6.59, 0.4, 2.11], [3.75, 12.13, 2.81], [2.08, 0.22, 10.15], [2.45, 3.33, 10.95], [9.92, 2.54, 9.31], [5.77, 0.94, 6.52], [10.82, 0.71, 4.61], [2.86, 6.8, 1.73], [0.55, 4.5, 0.5], [0.86, 12.35, 3.44], [7.1, 12.14, 11.94], [8.56, 11.06, 6.41], [9.1, 7.86, 9.55], [3.41, 2.27, 7.97], [2.84, 2.2, 4.61], [7.45, 8.66, 4.72], [10.72, 3.88, 4.89], [8.87, 2.5, 2.77]]}}, "density": {"method": "The volume that VASP's r²SCAN gave after the learned potential's quench.", "known_error": "Against 31 measured amorphous metals it was 3% high on average, and its root-mean-square error in a change was 9%.", "g_per_cm3": 6.87}, "resistivity": {"method": "Calculated by the Kubo–Greenwood formula, in r²SCAN without spin, by our plane-wave PAW DFT code, at 500 eV on a shifted 3×3×3 mesh. The formula's delta function is broadened to a half-width of 0.1 eV at 1/e of its height. The conductivity is averaged over the axes. The structure is VASP's relaxed one, with no thermal motion, so the temperature enters only by the Fermi function. Spin–orbit coupling, localisation beyond the cell, and a real sample's impurities, voids and surfaces are left out.", "known_error": "It narrowly missed our bar on 93 measured amorphous metals with under 40% of Mn, Fe and Co. It was about 10% low on average, and the root-mean-square error of the logarithm was 26% (32% among films), against 53% for one constant. By a split made afterwards, the 71 that are based on transition metals give 21% against 28%, with 83% of clearly different pairs in the right order, where our bar is 85%. All ten that measure over 300 µΩ cm came out at 0.4 to 0.7 of that. Only one of the 93 held nitrogen, and none was a boride or phosphide of an early transition metal.", "at_300_k_microohm_cm": 149.0, "at_other_broadenings_microohm_cm": {"0.05 eV": 153.0, "0.2 eV": 147.0, "0.4 eV": 144.0}, "notes_on_the_results": {"cautions": ["Among the checked alloys that were calculated at 100 to 200 µΩ cm, one constant did as well as this method (22%), so a small difference from another such alloy may not be real."]}}, "density_of_states": {"method": "Our sums over the same levels, in r²SCAN without spin, by our plane-wave PAW DFT code, each broadened by exp(−x²/s²) with s = 0.15 eV, and counting both spins.", "known_error": "It wasn't checked against measurements. A measured Sommerfeld coefficient is larger than the bare one, by the electrons' coupling to vibrations and spins.", "at_the_fermi_level_per_ev_and_atom": 1.1}, "run_times": ["r²SCAN ground state and Kubo–Greenwood sums in our DFT code (100 atoms): 397 s on 16 vCPUs (AMD EPYC)."]}